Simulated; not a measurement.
{"formula": "CaZr(AsO4)2", "space_group": "I-4m2", "property": "electronic permittivity and Born charges", "method": {"name": "HSE06 perturbation theory, with the ions held, on the structure from r²SCAN", "program": "dft", "known_error": "In our tests of HSE06 on 19 crystals without moments, the electronic permittivity was typically 2% from the measured one, and at worst 35% too low."}, "notes": ["The indices and the reflectance, at normal incidence, hold well below the gap and above the vibrations, and the polarisability is by Clausius and Mossotti's relation. A single permittivity is a mean over directions, and the single index and the reflectance follow from the mean electronic permittivity. The principal indices are listed lowest first, and the birefringence is their spread.", "Tensors have x along a and y in the plane of a and b, and a Born tensor is that of the atom at its site's listed position, with a row for each direction of the field. An element's sites are numbered in the structure's order.", "The structure's stability wasn't tested in HSE06.", "The remaining notes are on the crystal's structure and ground state.", "The gap in r²SCAN is typically 20 to 30% too narrow, by our tests."], "structure": {"cell": {"a": 6.945, "c": 6.153}, "sites": [["Ca", "2a", 0, 0, 0], ["Zr", "2c", 0, 0.5, 0.25], ["As", "2b", 0, 0, 0.5], ["As", "2d", 0, 0.5, 0.75], ["O", "8i", 0.1916, 0, 0.6693], ["O", "8i", 0.3234, 0, 0.0622]], "relaxed_in": "r²SCAN", "starting_structure": "a calculated one, made by putting other elements into a structure from the Materials Project or the Crystallography Open Database and relaxing it with the learned potential PET-OMat"}, "values": {"electronic_permittivity": 3.45, "refractive_index": 1.86, "principal_refractive_indices": [1.805, 1.805, 1.955], "birefringence": 0.15, "reflectance_below_the_gap": 0.09, "electronic_polarisability_Å3_per_formula_unit": 15.9, "electronic_permittivity_tensor": [[3.26, 0, 0], [0, 3.26, 0], [0, 0, 3.82]], "born_charges_e": [{"site": "Ca", "mean": 2.55, "tensor": [[2.61, 0, 0], [0, 2.61, 0], [0, 0, 2.43]]}, {"site": "Zr", "mean": 5.48, "tensor": [[5.2, 0, 0], [0, 5.2, 0], [0, 0, 6.03]]}, {"site": "As1", "mean": 4.1, "tensor": [[4.12, 0, 0], [0, 4.12, 0], [0, 0, 4.05]]}, {"site": "As2", "mean": 3.42, "tensor": [[2.78, 0, 0], [0, 2.78, 0], [0, 0, 4.7]]}, {"site": "O1", "mean": -2.08, "tensor": [[-3.27, 0, -0.83], [0, -1.14, 0], [-0.76, 0, -1.83]]}, {"site": "O2", "mean": -1.81, "tensor": [[-1.92, 0, -0.19], [0, -1.03, 0], [-0.07, 0, -2.47]]}]}, "ground_state": {"method": "r²SCAN", "program": "dft", "energy_above_hull_meV_per_atom": 9, "magnetic_order": "none"}, "run_times": {"this_property": ["HSE06 single point (12 atoms, 3×3×3 k-mesh): 10 s on 16 vCPUs (Intel Xeon).", "HSE06 DFPT permittivity and Born charges with their ground state (12 atoms, 3×3×3 k-mesh, further k-points of its own for the field's response): 30 s on 16 vCPUs (AMD EPYC).", "Together these used 11 vCPU-minutes."]}}